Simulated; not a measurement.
{"property": "binding energies and charge levels of a defect pair", "host": "germanium", "formula": "Ge", "space_group": "Fd-3m", "defect": "C on a site of Ge next to Si on a site of Ge", "symbol": "C_Ge–Si_Ge", "method": "The defects' values and the gaps are calculated by DFT, and not measured. The main ones are the hybrid HSE06's, with r²SCAN's beside them where those were obtained. The program is the DFT code, a plane-wave PAW code, at 420 eV, with one mean-value k-point in each supercell. In every functional the cell is held at r²SCAN's lattice, and the host's sites and the distances between them are r²SCAN's. At each charge r²SCAN relaxed many starts in the small cell (sites, bonds made or broken, spins and random moves), and the best of those in the main cell. HSE06 then relaxed the best few at the charges that might be stable, with further starts where a carrier might settle on one atom. In the main cell the lowest states' energies add r²SCAN's change from that k-point to a 2×2×2 mesh. Charged cells have Kumagai and Oba's correction (Phys. Rev. B 89, 195205), by our own code, with the static permittivity. Band edges are the perfect crystal's in the same functional, a hybrid's from a coarse mesh plus r²SCAN's change to a fine one, and they aren't shifted to the measured gap. As a check of the size, r²SCAN's lowest structures were relaxed again in the large cell. There is no spin–orbit coupling, dispersion term or vibrational energy. Each run's spin is collinear and fixed. Open shells with no net spin were tried only on dangling bonds in a covalent crystal, or where some moments had turned over by themselves. Holes on separate anions were mostly tried only with parallel spins, so their net spin is undecided.", "known_error": "Against 60 measured levels of pairs, most of them in Si and none a deep one in an oxide, this method's HSE06 missed by 0.09 eV on average and by at most 0.42, so close levels or spins may be in the wrong order, and 14 of the 60 came out metastable or at or beyond a band's edge. Against 18 measured binding energies HSE06 missed by 0.21 eV on average and by at most 0.74, nearly always binding too strongly. Other functionals' values weren't checked against measurements. Levels in wide-gap oxides and nitrides are probably less sure, since they move with the share of exact exchange. The large cell moved about 95% of r²SCAN's levels and bindings by 0.09 eV or less, though it tends to move a layered host's further. Searching 61 defects again, with three times the random moves, found a lower state in HSE06 for 5 of them, by 0.2 to 0.5 eV, and at 7 of 183 stable charges.", "definitions": "The two parts are nearest neighbours of their kinds of site, and an interstitial lies beside its partner or on an atom beside it. A binding energy is the separate parts' energy less the pair's, so it's positive where they attract. At a fixed charge the parts share it in the cheapest way that their counted states allow, which may leave a hole (h⁺) or an electron (e⁻) to the crystal. At a given Fermi level each has its own stable charge, and electrons come and go at that level. A neutral defect is the lowest of its neutral state and its charged ones with their carriers given to the crystal, at the band's edge or self-trapped. Each charge has the lowest sites, shape and spin that were found for it, so a level may join states on unlike sites. Levels are thermodynamic. Stable charges, structures and unlabelled values are HSE06's. A level at or just beyond an edge is of a localised state, and may lie inside the real gap, above all where HSE06's is too narrow. Another functional's values are for the same charges, from its own valence band, and may lie outside its own gap. They're left out where no such state was obtained in it, or its lowest isn't counted. A state isn't counted if a carrier has over 30% of its weight spread on the far half of the atoms, so shallow, hydrogen-like levels are missing, and such a donor or acceptor shows as charged across the gap. Nor is one in which the host breaks down at an extreme charge, by joining its anions with more holes than the parts bring or by further atoms leaving their sites, though most that have a milder charge's shape do count, as do most pairs with v_O at +2. Such states weren't searched in full. A state's energy is its cell's less the perfect cell's, with its electrons exchanged at the valence band's top and no reservoir for its atoms. Its nearest atoms are in Å from its middle. An atom's moment is the spin in its share of the cell, which can be a neighbour's dangling bond's. A small v is a vacancy.", "notes_with_values_in_HSE06_unless_they_name_another_method": [], "band_gap_eV": {"HSE06": 0.75, "r2SCAN": 0.35}, "binding_energies": {"at_fixed_charge": [{"reaction": "C_Ge(0) + Si_Ge(0) → C_Ge–Si_Ge(0)", "binding_eV": {"HSE06": 0.11, "r2SCAN": 0.12, "r2SCAN_in_the_large_cell": 0.12}}], "by_fermi_level_in_HSE06": [{"fermi_level": "the valence band's top", "reaction": "C_Ge(0) + Si_Ge(0) → C_Ge–Si_Ge(0)", "binding_eV": {"HSE06": 0.11}}, {"fermi_level": "mid-gap", "reaction": "C_Ge(0) + Si_Ge(0) → C_Ge–Si_Ge(0)", "binding_eV": {"HSE06": 0.11}}, {"fermi_level": "the conduction band's bottom", "reaction": "C_Ge(0) + Si_Ge(0) → C_Ge–Si_Ge(0)", "binding_eV": {"HSE06": 0.11}}], "between_neutral_defects_in_HSE06": {"binding_eV": {"HSE06": 0.11}, "with_their_carriers_in_the_crystal": []}, "further_apart_in_r2SCAN": {"charge": 0, "about": "Some pairings beyond nearest neighbours, on the nearest pair's kinds of site, each relaxed once at its spin, with no search. A negative energy means that it's bound more strongly.", "pairings": [{"sites_apart_Å": 4.01, "energy_above_the_nearest_pair_eV": {"r2SCAN": 0.15}}, {"sites_apart_Å": 4.71, "energy_above_the_nearest_pair_eV": {"r2SCAN": 0.11}}, {"sites_apart_Å": 5.68, "energy_above_the_nearest_pair_eV": {"r2SCAN": 0.12}}]}}, "stable_charges_in_HSE06": [0], "charge_transition_levels": [], "parts_alone": {"C_Ge": {"stable_charges_in_HSE06": [0], "charge_transition_levels": []}, "Si_Ge": {"stable_charges_in_HSE06": [0], "charge_transition_levels": []}}, "states": [{"method": "HSE06, with r²SCAN's change to the finer mesh in its energy", "charge": 0, "stable_for_fermi_levels_eV": [0.0, 0.75], "net_spin_μB": 0, "structure": "One Si lies 0.40 Å from a 4-fold site of Ge, with 1 C at 1.98 Å and 3 Ge at 2.47 Å. One C lies on a 4-fold site of Ge, with 1 Si at 1.98 Å and 3 Ge at 2.11 to 2.12 Å. Those two atoms are 1.98 Å apart.", "energy_eV": {"HSE06": 7706.929}, "of_which_Kumagai_Oba_correction_eV": 0, "nearest_atoms": ["Si -0.58 0.57 -0.57", "C 0.58 -0.57 0.57", "Ge 1.81 0.61 1.81", "Ge 1.81 -1.81 -0.61", "Ge -0.61 -1.81 1.81", "Ge -2.11 2.11 0.60", "Ge -2.11 -0.60 -2.11", "Ge 0.60 2.11 -2.11"]}], "search": {"charges_tried": [-2, -1, 0, 1, 2], "r2SCAN_relaxations_in_the_small_cell": 192, "r2SCAN_relaxations_in_the_main_cell": 6, "HSE06_relaxations": 1}, "host_crystal": {"lattice": "relaxed in r²SCAN", "primitive_cell_Å": ["0.0000 2.8377 -2.8377", "-2.8373 -2.8377 0.0000", "0.0000 2.8377 2.8377"], "atoms_Å": ["Ge -2.1280 0.7094 -2.1283", "Ge -0.7093 2.1283 2.1283"], "static_permittivity_in_r2SCAN_xx_yy_zz": [17.6, 17.6, 17.6], "supercells": {"small": {"atoms": 64, "nearest_image_Å": 11.3}, "main": {"atoms": 216, "nearest_image_Å": 17.0, "matrix": [[3, 6, 3], [3, 0, 3], [3, 0, -3]], "k_point": [0.23, -0.23, -0.25]}, "large": {"atoms": 440, "nearest_image_Å": 23.7}}}, "run_times": ["search of many r²SCAN relaxations, four at a time, in the small cell, 7 runs (64 atoms): 688 to 2,458 s each on 16 vCPUs (AMD EPYC).", "r²SCAN relaxation, in the main cell: 79 s on 32 vCPUs (AMD EPYC).", "r²SCAN relaxation, in the main cell, 9 runs: 6 to 12 s each on one H100.", "HSE06 band edges, in the primitive cell (2 atoms): 10 s on 32 vCPUs (AMD EPYC).", "r²SCAN band edges, in the primitive cell, 2 runs (2 atoms): 6 to 20 s each on 32 vCPUs (AMD EPYC).", "HSE06 relaxation, in the main cell, 2 runs: 16 to 18 s each on one H100.", "r²SCAN single point, in the main cell on 2×2×2 k-points: 239 s on 32 vCPUs (AMD EPYC).", "r²SCAN single point, in the main cell on 2×2×2 k-points, 5 runs: 11 s each on one H100.", "r²SCAN single point, in the main cell: 5 s on one H100.", "r²SCAN relaxation, in the large cell, 2 runs: 14 to 16 s each on one H100."]}